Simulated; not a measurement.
{"material": "Pm-3m YAg(110) on I4/mcm CoSn₂(110)", "family": "joints between two conductors", "design": {"substrate": "CoSn2", "film": "YAg", "fit": 1}, "method": "One abrupt interface between two stoichiometric slabs in vacuum, at 0 K, with the film strained to the substrate. Indices are on the axes of each space group's standard setting. Each crystal was relaxed beforehand in r²SCAN+rVV10 in VASP. The learned potential PET-MAD ranked its faces and endings, and with D3 chose the arrangement, and but for magnetic metals and some other magnets set the film's thinning and inner displacements and each slab's far face, which DFT holds as they are. r²SCAN+rVV10 in our DFT code (PAW, 480 eV, dipole correction) relaxed up to 6 Å on each side of the interface, and the same atoms of each slab alone, for up to three pairs of endings. The values are those of the pair with the highest work of separation less the cost of its two cuts, which is the potential's less what the bare slabs gain in DFT.", "check_against_measurements": {"summary": "The works were compared with published values for 30 pairs. The 6 pairs of solid elements, whose values rest on estimated surface energies, were 0.27 J/m² off (root mean square), but the 24 of a metal on a carbide, nitride or boride, mostly measured as liquid drops and then raised by 28% (the median by which the solid metals' calculated surface energies exceed their liquids' measured surface tensions), were 1.3 J/m² too high on average, and their differences hardly beat predicting none (1.15 against 1.26 J/m²). The work functions of 41 faces, nearly all of elements, were 0.31 eV off, and 0.11 eV too low on average. Works between other compounds, and the distance, are unchecked. About a fifth of the library was added after this comparison: most of its magnets, ordered alloys and semimetals, every crystal of over 24 atoms, and those with Pr, Nd or a noble gas.", "properties": {"work of separation": {"bar": "missed, with an error in a change of 1.18 J/m², against a bar of 0.45 and 1.44 for predicting no change", "least_change_taken_as_resolved": "1.45 J/m²"}, "contact potential": {"bar": "missed, with an error in a change of 0.41 eV, against a bar of 0.30 and 0.82 for predicting no change", "least_change_taken_as_resolved": "0.45 eV"}}}, "warnings": ["Nothing tests how far the two crystals would react in time, or whether this interface could be grown. Other faces, endings or oxygen contents can give very different values."], "substrate": {"formula": "CoSn2", "space_group": "I4/mcm", "lattice_lengths_A": [6.29, 6.29, 5.416], "face": "(110)", "cells_in_the_ending": 1, "outer_planes_before_relaxing": "Sn, Co₂ at 0.7 Å, Sn at 1.5 Å, Sn₂ at 3.0 Å", "on_the_relaxed_bare_face": "each element's outermost atom lies at a depth of 0.0 Å for Sn and 0.9 Å for Co", "bare_work_function_eV": 4.49}, "film": {"formula": "YAg", "space_group": "Pm-3m", "lattice_lengths_A": [3.61, 3.61, 3.61], "face": "(110)", "cells_in_the_ending": 1, "outer_planes_before_relaxing": "YAg, YAg at 2.6 Å", "on_the_relaxed_bare_face": "each element's outermost atom lies at a depth of 0.0 Å for Y and 0.2 Å for Ag", "note": "The lattice lengths are the unstrained crystal's, and the bare levels the strained film's.", "bare_work_function_eV": 3.36}, "fit": "5 cells of YAg(110) on 4 of CoSn₂(110), with [1-10] along [1-1-1], in 96.3 Å² and 122 atoms; the film is strained by +4.7% and −0.1% in the plane and −2.0% along its normal", "values": {"work_of_separation_J_per_m2": 2.18, "shortest_distance_across_A": 2.6, "contact_potential_eV": -1.13}, "standard_errors": {}, "definitions": {"work_of_separation_J_per_m2": "The energy to part the interface into two relaxed slabs, with the film still strained.", "shortest_distance_across_A": "The shortest distance between an atom of the substrate and one of the film.", "contact_potential_eV": "The film's work function less the substrate's, on the bare faces that join."}, "search": ["the learned potential PET-MAD, with D3's dispersion, relaxed 30 placings of 3 pairs of endings, and has a work of separation of 2.23 J/m² for this one", "CoSn₂ ends, before relaxing and in one cell of its face, in Sn, Co₂ at 0.7 Å, Sn at 1.5 Å, Sn₂ at 3.0 Å", "YAg ends, before relaxing and in one cell of its face, in YAg, YAg at 2.6 Å"], "other_endings": ["in the same DFT with CoSn₂ ending in Sn, Sn at 1.5 Å, Co₂ at 2.2 Å, Sn at 3.0 Å (the cut goes through a plane of Sn₂, and leaves it partly filled, with Sn), which ranks 0.33 J/m² behind: contact potential −1.18 eV and work of separation 1.85 J/m², with a bare work function of 4.54 eV for CoSn₂ and Ag–Sn nearest across (its joined cell's furthest atom, of Sn, moved 2.13 Å; less sure, for a rearranged joined cell and a rearranged bare slab)", "in the same DFT with CoSn₂ ending in Sn₂, Sn at 1.5 Å, Co₂ at 2.2 Å, Sn at 3.0 Å, which ranks 0.35 J/m² behind: contact potential −1.12 eV and work of separation 1.84 J/m², with a bare work function of 4.48 eV for CoSn₂ and Ag–Sn nearest across (its joined cell's furthest atom, of Sn, moved 0.36 Å)"], "bonding": "shortest distance across 2.60 Å (Y–Co, the film's atom first); contacts within 1.17 times their covalent radii and 0.7 Å of both atoms' shortest: Y–Co 7.3 per nm² at 2.60–3.42 Å, Ag–Sn 6.2 per nm² at 2.70–3.21 Å, Ag–Co 5.2 per nm² at 2.87–3.02 Å, Y–Sn 9.3 per nm² at 2.91–3.36 Å", "structure": {"cell_A": [[5.207, 0.0, 0.0], [0.851, 18.503, 0.0], [0.0, 0.0, 38.4]], "symbols": "Sn Sn Sn Co Co Sn Sn Sn Sn Co Co Sn Sn Sn Sn Co Co Sn Sn Sn Sn Co Co Sn Sn Sn Sn Co Co Sn Sn Sn Sn Co Co Sn Sn Sn Sn Co Co Sn Sn Sn Sn Co Co Sn Sn Sn Sn Co Co Sn Sn Sn Sn Co Co Sn Sn Sn Sn Co Co Sn Sn Sn Sn Co Co Sn Y Ag Y Ag Y Ag Y Ag Y Ag Y Ag Y Ag Y Ag Y Ag Y Ag Y Ag Y Ag Y Ag Y Ag Y Ag Y Ag Y Ag Y Ag Y Ag Y Ag Y Ag Y Ag Y Ag Y Ag Y Ag", "substrate_atoms": 72, "positions_from_the_learned_potential_A": [[1.99, 1.96, 7.33], [4.62, 0.36, 7.33], [4.72, 3.47, 8.74], [2.11, 3.47, 9.64], [0.71, 1.16, 9.64], [3.31, 1.16, 10.26], [3.46, 4.23, 11.78], [0.76, 2.71, 11.78], [3.31, 1.16, 13.25], [0.7, 1.16, 13.99], [2.11, 3.47, 13.99], [4.71, 3.47, 14.8], [2.05, 1.91, 16.17], [4.58, 0.42, 16.21], [4.62, 3.42, 17.97], [2.03, 3.47, 18.21], [0.78, 1.19, 18.4], [3.41, 0.98, 19.36], [4.81, 6.59, 7.33], [2.23, 4.99, 7.33], [2.33, 8.1, 8.74], [4.93, 8.1, 9.64], [3.52, 5.78, 9.64], [0.92, 5.78, 10.26], [1.07, 8.86, 11.78], [3.58, 7.33, 11.78], [0.92, 5.78, 13.25], [3.52, 5.78, 13.99], [4.93, 8.1, 13.99], [2.32, 8.1, 14.73], [4.83, 6.54, 16.2], [2.16, 5.03, 16.17], [2.34, 8.11, 17.66], [4.94, 8.11, 18.34], [3.41, 5.77, 18.38], [0.76, 5.83, 19.1], [2.42, 11.21, 7.33], [5.05, 9.61, 7.33], [5.14, 12.72, 8.74], [2.54, 12.72, 9.64], [1.13, 10.41, 9.64], [3.73, 10.41, 10.26], [3.89, 13.48, 11.78], [1.18, 11.96, 11.78], [3.73, 10.41, 13.25], [1.13, 10.41, 13.99], [2.54, 12.72, 13.99], [5.15, 12.71, 14.77], [2.49, 11.19, 16.23], [5.0, 9.64, 16.19], [5.17, 12.69, 17.79], [2.58, 12.74, 18.41], [1.19, 10.35, 18.35], [3.86, 10.39, 19.26], [5.24, 15.84, 7.33], [2.66, 14.24, 7.33], [2.75, 17.35, 8.74], [5.35, 17.35, 9.64], [3.95, 15.04, 9.64], [1.34, 15.03, 10.26], [1.49, 18.11, 11.78], [4.0, 16.58, 11.78], [1.34, 15.03, 13.25], [3.95, 15.03, 13.99], [5.35, 17.35, 13.99], [2.75, 17.35, 14.74], [5.28, 15.79, 16.17], [2.6, 14.26, 16.18], [2.79, 17.37, 17.69], [5.38, 17.36, 18.27], [3.91, 15.03, 18.3], [1.27, 15.1, 19.05], [2.13, 14.84, 31.07], [4.81, 16.69, 30.91], [4.73, 14.83, 28.57], [2.21, 16.68, 28.68], [2.13, 14.83, 26.09], [4.82, 16.68, 26.09], [4.67, 14.86, 23.7], [2.13, 16.95, 23.69], [2.09, 14.78, 21.82], [4.53, 16.37, 20.87], [1.45, 0.04, 31.07], [4.13, 1.89, 30.91], [4.05, 0.03, 28.57], [1.53, 1.88, 28.68], [1.45, 0.03, 26.09], [4.14, 1.88, 26.09], [3.9, 0.05, 23.39], [1.4, 1.76, 23.54], [1.82, 18.11, 20.7], [4.84, 2.25, 21.33], [1.62, 3.74, 31.07], [4.3, 5.59, 30.91], [4.22, 3.73, 28.57], [1.7, 5.58, 28.68], [1.62, 3.73, 26.09], [4.31, 5.58, 26.09], [4.28, 3.77, 23.75], [1.93, 5.74, 23.3], [2.18, 3.67, 20.83], [4.6, 5.48, 21.42], [1.79, 7.44, 31.07], [4.47, 9.29, 30.91], [4.39, 7.43, 28.57], [1.87, 9.28, 28.68], [1.79, 7.43, 26.09], [4.48, 9.28, 26.09], [4.54, 7.44, 23.68], [1.81, 9.34, 23.46], [2.56, 7.68, 20.74], [5.18, 9.02, 21.22], [1.96, 11.14, 31.07], [4.64, 12.99, 30.91], [4.56, 11.13, 28.57], [2.04, 12.98, 28.68], [1.96, 11.13, 26.09], [4.65, 12.98, 26.09], [4.39, 11.16, 23.39], [1.78, 12.71, 23.74], [1.54, 11.57, 20.76], [4.33, 13.37, 20.7]], "relaxed_positions_A": [[1.99, 1.96, 7.33], [4.62, 0.36, 7.33], [4.72, 3.47, 8.74], [2.11, 3.47, 9.64], [0.71, 1.16, 9.64], [3.31, 1.16, 10.26], [3.46, 4.23, 11.78], [0.76, 2.71, 11.78], [3.31, 1.16, 13.25], [0.7, 1.16, 13.99], [2.11, 3.47, 13.99], [4.71, 3.47, 14.81], [2.05, 1.92, 16.2], [4.6, 0.41, 16.23], [4.62, 3.41, 18.01], [2.02, 3.51, 18.23], [0.8, 1.19, 18.46], [3.47, 0.95, 19.41], [4.81, 6.59, 7.33], [2.23, 4.99, 7.33], [2.33, 8.1, 8.74], [4.93, 8.1, 9.64], [3.52, 5.78, 9.64], [0.92, 5.78, 10.26], [1.07, 8.86, 11.78], [3.58, 7.33, 11.78], [0.92, 5.78, 13.25], [3.52, 5.78, 13.99], [4.93, 8.1, 13.99], [2.32, 8.1, 14.75], [4.83, 6.55, 16.21], [2.17, 5.03, 16.17], [2.35, 8.1, 17.7], [4.94, 8.11, 18.35], [3.39, 5.77, 18.42], [0.74, 5.83, 19.11], [2.42, 11.21, 7.33], [5.05, 9.61, 7.33], [5.14, 12.72, 8.74], [2.54, 12.72, 9.64], [1.13, 10.41, 9.64], [3.73, 10.41, 10.26], [3.89, 13.48, 11.78], [1.18, 11.96, 11.78], [3.73, 10.41, 13.25], [1.13, 10.41, 13.99], [2.54, 12.72, 13.99], [5.15, 12.72, 14.78], [2.48, 11.19, 16.25], [5.01, 9.63, 16.2], [5.17, 12.67, 17.83], [2.59, 12.75, 18.44], [1.19, 10.34, 18.42], [3.86, 10.39, 19.3], [5.24, 15.84, 7.33], [2.66, 14.24, 7.33], [2.75, 17.35, 8.74], [5.35, 17.35, 9.64], [3.95, 15.04, 9.64], [1.34, 15.03, 10.26], [1.49, 18.11, 11.78], [4.0, 16.58, 11.78], [1.34, 15.03, 13.25], [3.95, 15.03, 13.99], [5.35, 17.35, 13.99], [2.75, 17.35, 14.75], [5.28, 15.79, 16.17], [2.61, 14.25, 16.19], [2.8, 17.37, 17.72], [5.39, 17.34, 18.3], [3.9, 15.04, 18.33], [1.27, 15.08, 19.06], [2.1, 14.85, 31.09], [4.79, 16.7, 30.93], [4.71, 14.84, 28.6], [2.18, 16.69, 28.7], [2.11, 14.84, 26.12], [4.8, 16.69, 26.12], [4.65, 14.87, 23.71], [2.1, 16.96, 23.73], [2.08, 14.81, 21.84], [4.53, 16.37, 20.86], [1.42, 0.05, 31.09], [4.11, 1.9, 30.93], [4.02, 0.04, 28.6], [1.5, 1.89, 28.7], [1.43, 0.04, 26.12], [4.12, 1.89, 26.12], [3.88, 0.08, 23.4], [1.38, 1.77, 23.59], [1.86, 18.13, 20.72], [4.87, 2.26, 21.35], [1.59, 3.75, 31.09], [4.28, 5.6, 30.93], [4.19, 3.74, 28.6], [1.67, 5.59, 28.7], [1.6, 3.74, 26.12], [4.29, 5.59, 26.12], [4.27, 3.79, 23.77], [1.88, 5.72, 23.35], [2.2, 3.66, 20.82], [4.63, 5.48, 21.44], [1.76, 7.45, 31.09], [4.45, 9.3, 30.93], [4.37, 7.44, 28.6], [1.84, 9.29, 28.7], [1.77, 7.44, 26.12], [4.46, 9.29, 26.12], [4.5, 7.44, 23.72], [1.78, 9.37, 23.5], [2.56, 7.66, 20.78], [5.2, 8.98, 21.23], [1.93, 11.15, 31.09], [4.62, 13.0, 30.93], [4.54, 11.14, 28.6], [2.01, 12.99, 28.7], [1.94, 11.14, 26.12], [4.63, 12.99, 26.12], [4.37, 11.13, 23.41], [1.76, 12.73, 23.78], [1.53, 11.57, 20.8], [4.29, 13.39, 20.68]], "largest_force_eV_per_A": 0.023}, "run_times": ["structure search with the learned potential PET-MAD and D3 (122 atoms): 285 s on 16 vCPUs (AMD EPYC).", "r²SCAN+rVV10 relaxation of a slab in our DFT code, 6 runs (72 to 122 atoms): 142 to 686 s each on 16 vCPUs (AMD EPYC, Intel Xeon).", "r²SCAN+rVV10 single point of a slab in our DFT code, 6 runs (72 to 122 atoms): 94 to 271 s each on 16 vCPUs (AMD EPYC).", "r²SCAN+rVV10 relaxation of a slab in our DFT code (50 atoms): 353 s on 16 vCPUs (Intel Xeon).", "r²SCAN+rVV10 single point of a slab in our DFT code (50 atoms): 97 s on 16 vCPUs (AMD EPYC)."]}